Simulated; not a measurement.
{"formula": "Mg7Si4O14(OH)2", "space_group": "C2", "property": "the elastic constants, and the bulk, shear and Young's moduli", "method": {"name": "small strains, starting from the crystal as relaxed in revPBE", "program": "our DFT code", "run_in": "revPBE", "as_run": ["Our DFT code strained the relaxed crystal, in revPBE."], "by_quantity": ["elastic constant C₁₁, elastic constant C₁₂, elastic constant C₁₃, elastic constant C₃₃, elastic constant C₄₄, elastic constant C₆₆: revPBE; in the model cell's axes, which needn't be the real crystal's"], "in_general": "The cell is strained slightly along each independent direction, its atoms are relaxed, and the elastic constants are read from the stresses, in the ground state's own method and magnetic order. The moduli are Hill's means for a dense polycrystal at 0 K. They say how a perfect crystal gives at first, and nothing of when it yields or breaks. Our DFT code, VASP or ABINIT gives the forces and stresses, and our own scripts fit the constants to them. Outside our DFT code they also relax the atoms, and they correct VASP's stress for its cutoff.", "caveats": ["Real hydrous wadsleyite has its Mg vacancies mostly on one site, at random, with H on the O beside them. This is an ordered model of it."]}, "notes": ["Our DFT code strained the relaxed crystal, in revPBE."], "values": {"bulk_modulus_in_GPa": 118, "shear_modulus_in_GPa": 77, "Young's_modulus_in_GPa": 189}, "structure": {"cell": {"a": 10.436, "b": 11.827, "c": 5.767, "beta": 126.4}, "sites": [["Mg", "2a", 0, 0, 0], ["Mg", "2a", 0, 0.2714, 0], ["Mg", "2b", 0, -0.0093, 0.5], ["Mg", "4c", 0.2188, 0.6362, 0.9786], ["Mg", "4c", 0.2231, 0.3802, -0.0602], ["H", "4c", 0.0657, 0.1664, 0.4077], ["Si", "4c", 0.1385, 0.5077, 0.3823], ["Si", "4c", 0.1363, 0.7627, 0.3916], ["O", "4c", 0.0124, 0.4039, 0.2528], ["O", "4c", 0.0073, 0.8691, 0.2564], ["O", "4c", 0.0201, 0.1286, 0.7709], ["O", "4c", 0.0377, 0.6349, 0.2909], ["O", "4c", 0.2485, 0.5094, 0.2595], ["O", "4c", 0.251, 0.5103, 0.7425], ["O", "4c", 0.2417, 0.7561, 0.2659], ["O", "4c", 0.2489, 0.7618, 0.7515]], "relaxed_in": "revPBE", "starting_structure": "a guess, made by putting two H in place of one Mg in eight in wadsleyite from the Crystallography Open Database"}, "notes_on_the_results": {"notes": ["Elastic constants in GPa (atoms relaxed under strains of about 1%, x along a and y in the plane of a and b): C₁₁ = 214, C₁₂ = 52.2, C₁₃ = 71.1, C₂₂ = 253, C₂₃ = 57.6, C₃₃ = 242, C₄₄ = 73.9, C₅₅ = 73.0, C₆₆ = 69.9, C₁₅ = −29.2, C₂₅ = 13.5, C₃₅ = −12.1, C₄₆ = 4.0.", "A polycrystal, by Hill's mean: bulk modulus 118 GPa, shear modulus 76.8 GPa, Young's modulus 189 GPa, Poisson's ratio 0.23."]}, "run_times": {"this_calculation": ["Our DFT code, revPBE relaxation in a fixed cell for the elastic constants, 9 runs (29 atoms, 75 k-points): from 8 s (2 steps) to 76 s (5 steps) on 16 vCPUs, summing to 4.3 min."]}}